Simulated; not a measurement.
{"formula": "Ba2Cu2AsP", "space_group": "P-6m2", "property": "electric field gradients and quadrupole couplings", "method": {"name": "r²SCAN", "program": "dft", "known_error": "In our tests on 74 crystals, 83 quadrupole couplings of various elements lay typically 10% from the measured ones, and within 25% four times in five, though small ones can be far off."}, "notes": ["The gradients are for atoms at rest. Vzz is the tensor's principal value of largest size. A coupling is the size of eQVzz/h, for the isotope's tabulated quadrupole moment Q (Stone, IAEA, INDC(NDS)-0833, 2021). A site's number counts its element's sites in the structure's order."], "caution": "Some of these results are doubtful; see the notes after them.", "structure": {"cell": {"a": 4.264, "c": 9.234}, "sites": [["Ba", "2g", 0, 0, 0.246], ["Cu", "1c", "1/3", "2/3", 0], ["Cu", "1f", "2/3", "1/3", 0.5], ["As", "1d", "1/3", "2/3", 0.5], ["P", "1e", "2/3", "1/3", 0]], "relaxed_in": "r²SCAN", "starting_structure": "a calculated one from the Open Quantum Materials Database"}, "values": {"sites": {"Ba": {"Vzz_1e21_V_per_m2": -8.45, "asymmetry": 0.0, "isotope": "137Ba", "quadrupole_coupling_size_MHz": 48.2, "highest_NQR_line_MHz": 24.1}, "Cu1": {"Vzz_1e21_V_per_m2": 11.8, "asymmetry": 0.0, "Vzz_axis": "along c", "isotope": "63Cu", "quadrupole_coupling_size_MHz": 62.8, "highest_NQR_line_MHz": 31.4}, "Cu2": {"Vzz_1e21_V_per_m2": 11.6, "asymmetry": 0.0, "Vzz_axis": "along c", "isotope": "63Cu", "quadrupole_coupling_size_MHz": 61.9, "highest_NQR_line_MHz": 30.9}, "As": {"Vzz_1e21_V_per_m2": -5.88, "asymmetry": 0.0, "isotope": "75As", "quadrupole_coupling_size_MHz": 44.2, "highest_NQR_line_MHz": 22.1}, "P": {"Vzz_1e21_V_per_m2": -3.61, "asymmetry": 0.0}}}, "ground_state": {"method": "r²SCAN", "program": "dft", "energy_above_hull_meV_per_atom": 6, "magnetic_order": "none"}, "notes_on_the_results": {"notes": ["By Löwdin's projections, Cu1's d orbitals hold 9.75 electrons, and dxy + dx²−y² − (dxz + dyz)/2 − dz² is −0.01, with z along the axis of Vzz; Cu2's d orbitals hold 9.76 electrons, and dxy + dx²−y² − (dxz + dyz)/2 − dz² is −0.01, with z along the axis of Vzz. These counts move charge from anions to cations, so they compare only between sites with like neighbours, and to about 0.03 electron. A positive imbalance makes Vzz more positive, but uneven p orbitals, which aren't counted, often outweigh it.", "At Ba, As and P, a coarser mesh of k-points may change the gradient by up to a quarter, or by 0.04 × 10²¹ V/m² where it is small."]}, "run_times": {"this_property": ["r²SCAN single point with electric field gradients, 2 runs (6 atoms): 25 s (1,575 k-points) and 36 s (3,249 k-points) on 4 vCPUs (AMD EPYC).", "r²SCAN single point (6 atoms, 864 k-points): 22 s on 4 vCPUs (AMD EPYC).", "Together these used 5.5 vCPU-minutes."]}}